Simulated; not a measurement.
{"formula": "NaCuPS4", "space_group": "I4/mcm", "property": "orbital make-up of the electronic states", "method": {"name": "r²SCAN, with Löwdin's projections of the states", "program": "our DFT code", "known_error": "In our tests on 61 crystals, our DFT code and VASP agreed within 0.05 eV on a centre and 1 point on a share nine times in ten, but another choice of orbitals often changes a share by 10 to 60% of itself, and typically moves a centre by 0.1 eV, or by 0.3 for an early metal's d and 0.7 for a metal's p."}, "notes": ["Our DFT code projects the states on free atoms' orbitals, made orthogonal by Löwdin's method, and our own script averages over energy, so counts and shares are approximate.", "A shell's centre is the mean energy of the middle 80% of its filled states, over all its element's atoms, and its marks are the means around their 10% and 90% points. Its count includes its share of the bonds, so a formally empty shell has one too.", "Energies are from the valence-band top, and states are counted down to −12 eV, or −17 for P 3p and S 3p. A shell may have gaps between its marks, so its centre is a mean and needn't be a level. Weight in a distant band can pull a mark far out, and the centre too.", "The shares of the highest filled and the lowest empty state are means over any states that are degenerate with them. Those within 0.3 eV can differ, since a flatter band nearby can outweigh that state.", "The rest of the states lies in shells that aren't named, such as most elements' outer s, or in no orbital, as between the atoms. Most metals' empty p shells aren't projected on, so their neighbours' counts and shares take in part of that weight.", "The remaining notes are on the crystal's structure and ground state.", "r²SCAN can choose the wrong magnetic order, or give one to a crystal that really has none."], "caution": "The crystal's structure or ground state is in some doubt; see the notes after the results.", "values": {"filled_shells": {"Cu 3d": {"electrons_per_atom": 9.5, "centre_eV": -2.9, "lower_mark_eV": -4.4, "upper_mark_eV": -1.7}, "P 3p": {"electrons_per_atom": 2.8, "centre_eV": null, "lower_mark_eV": null, "upper_mark_eV": -4.9}, "S 3p": {"electrons_per_atom": 4.7, "centre_eV": -3.38, "lower_mark_eV": -6.6, "upper_mark_eV": -1.3}}, "shares_within_0.3_eV_of_the_valence_band_top_percent": {"S 3p": 71, "Cu 3d": 24, "P 3p": 1, "the rest": 5}, "shares_within_0.3_eV_of_the_conduction_band_bottom_percent": {"S 3p": 59, "Cu 3d": 33, "P 3p": 1, "the rest": 6}, "shares_of_the_highest_filled_state_percent": {"S 3p": 75, "Cu 3d": 21, "P 3p": 1, "the rest": 4}, "shares_of_the_lowest_empty_state_percent": {"S 3p": 54, "Cu 3d": 35, "P 3p": 1, "the rest": 10}}, "structure": {"cell": {"a": 7.357, "c": 12.062}, "sites": [["Na", "4a", 0, 0, 0.25], ["Cu", "4d", 0, 0.5, 0], ["P", "4b", 0, 0.5, 0.25], ["S", "16l", 0.1507, 0.6507, 0.1404]], "relaxed_in": "r²SCAN", "starting_structure": "a calculated one, made by putting other elements into a structure from the Materials Project or the Crystallography Open Database and relaxing it with the learned potential PET-OMat"}, "ground_state": {"method": "r²SCAN", "program": "our DFT code", "energy_above_hull_meV_per_atom": 9, "magnetic_order": "antiferromagnetic"}, "notes_on_the_results": {"notes": ["Part of P 3p lies far down, among the s bands, which pull its lower mark down to −14.1 eV, and can pull its centre too, which comes out at −8.61 eV, so neither is given as a value.", "The remaining notes are on the crystal's structure and ground state.", "Without a U, the gap in r²SCAN of a compound with moments on an open d shell can be several times too narrow."]}, "run_times": {"this_property": ["Our DFT code, r²SCAN single point with density of states (28 atoms, 48 k-points, 320-point k-mesh for the density of states, spin-polarised): 1.7 min on 16 vCPUs (Intel Xeon)."]}}